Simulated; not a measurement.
{"formula": "Tc3P", "space_group": "I-42m", "property": "electric field gradients and quadrupole couplings", "method": {"name": "r²SCAN", "program": "dft", "known_error": "In our tests on 74 crystals, 83 quadrupole couplings of various elements lay typically 10% from the measured ones, and within 25% four times in five, though small ones can be far off."}, "notes": ["The gradients are for atoms at rest. Vzz is the tensor's principal value of largest size. A coupling is the size of eQVzz/h, for the isotope's tabulated quadrupole moment Q (Stone, IAEA, INDC(NDS)-0833, 2021). A site's number counts its element's sites in the structure's order."], "caution": "Some of these results are doubtful; see the notes after them.", "structure": {"cell": {"a": 9.477, "c": 4.829}, "sites": [["Tc", "8f", 0.3485, 0, 0], ["Tc", "8i", 0.0984, 0.0984, 0.1931], ["Tc", "8i", 0.2045, 0.2045, 0.7052], ["P", "8g", 0.291, 0, 0.5]], "relaxed_in": "r²SCAN", "starting_structure": "a calculated one from the Materials Project"}, "values": {"sites": {"Tc1": {"Vzz_1e21_V_per_m2": 6.24, "asymmetry": 0.84, "Vzz_axis": "along c", "isotope": "99Tc", "quadrupole_coupling_size_MHz": 19.5, "highest_NQR_line_MHz": 3.05}, "Tc2": {"Vzz_1e21_V_per_m2": -8.62, "asymmetry": 0.65, "Vzz_axis": "at 57° to its shortest bond (to P)", "isotope": "99Tc", "quadrupole_coupling_size_MHz": 26.9, "highest_NQR_line_MHz": 4.32}, "Tc3": {"Vzz_1e21_V_per_m2": -6.58, "asymmetry": 0.4, "Vzz_axis": "at 63° to its shortest bond (to P)", "isotope": "99Tc", "quadrupole_coupling_size_MHz": 20.5, "highest_NQR_line_MHz": 3.38}, "P": {"Vzz_1e21_V_per_m2": 3.61, "asymmetry": 0.91}}}, "ground_state": {"method": "r²SCAN", "program": "dft", "energy_above_hull_meV_per_atom": 0, "magnetic_order": "none"}, "notes_on_the_results": {"notes": ["By Löwdin's projections, Tc1's d orbitals hold 6.29 electrons, and dxy + dx²−y² − (dxz + dyz)/2 − dz² is +0.04, with z along the axis of Vzz; Tc2's d orbitals hold 6.11 electrons, and dxy + dx²−y² − (dxz + dyz)/2 − dz² is −0.06, with z along the axis of Vzz; Tc3's d orbitals hold 6.24 electrons, and dxy + dx²−y² − (dxz + dyz)/2 − dz² is −0.08, with z along the axis of Vzz. These counts move charge from anions to cations, so they compare only between sites with like neighbours, and to about 0.03 electron. A positive imbalance makes Vzz more positive, but uneven p orbitals, which aren't counted, often outweigh it.", "At P, a coarser mesh of k-points may change the gradient by up to a quarter, or by 0.04 × 10²¹ V/m² where it is small.", "Where the asymmetry is near 1, Vzz's sign and axis say little.", "The remaining notes are on the crystal's structure and ground state.", "The crystal's relaxation began in space group I-4 with 16 atoms in the primitive cell, and ended within 0.03 Å of the higher symmetry of space group I-42m."]}, "run_times": {"this_property": ["r²SCAN single point with electric field gradients, 2 runs (16 atoms): 22 s (500 k-points) and 32 s (1,029 k-points) on 16 vCPUs (AMD EPYC).", "r²SCAN single point (16 atoms, 500 k-points): 24 s on 16 vCPUs (AMD EPYC).", "Together these used 21 vCPU-minutes."]}}